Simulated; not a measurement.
{"formula": "BaAgSF", "space_group": "P4/nmm", "property": "point defect", "of": {"defect": "S on F's site"}, "method": {"name": "r²SCAN supercell at one k-point, searched from several starting structures in PBEsol, relaxed in VASP, given its energies by single points in our DFT code, corrected for its size, and set against HSE06's band edges", "program": "VASP 6.6.1 for the supercells' structures, with our DFT code for their energies, our DFT code for the band edges and the permittivity, and pydefect 0.10.1 for the correction", "known_error": "This sort of defect wasn't checked systematically, but donors' levels deeper than 0.1 eV were 0.4 eV from measured ones on average, and anion vacancies' 0.6 eV, and localised holes were up to 0.8 eV too deep; formation energies were 0.5 eV off for Schottky and Frenkel pairs, nearly all in halides, and a like calculation of neutral oxygen vacancies was 0.8 eV off. All those tests but the oxygen vacancies' had VASP's energies for the supercells, and not our DFT code's. The cells weren't relaxed again in our DFT code, which would usually change the energies only slightly. A capture's relaxation and emission peak are more sensitive to that."}, "notes": ["Charges from +1 to −1 were calculated, in a supercell of 48 atoms whose images lie 9.5 Å apart. There, at one mean-value k-point, away from Γ, VASP relaxed eight defect structures with PBEsol, and then, with r²SCAN, the best at each charge that the defect held. A relaxation stops, often at its first step in the second functional, once it is predicted to gain under 4 meV more in the first or 8 meV in the second, and that gain is counted. One that runs out of steps may have up to 50 meV left. The size correction (after Kumagai and Oba) uses a static permittivity of 12.3 to 17.7 by axis.", "F₂ is taken as no richer than at 1000 K and 1 bar, and all else is at 0 K.", "The remaining notes are on the crystal's structure and ground state.", "r²SCAN puts Cu's and Ag's filled d levels too high, so such a compound's gap is typically 0.6 to 1.1 eV too narrow, and can close."], "caution": "Some of these results are doubtful; see the notes after them.", "structure": {"origin_choice": 2, "cell": {"a": 4.245, "c": 9.37}, "sites": [["Ag", "2a", 0.75, 0.25, 0], ["Ba", "2c", 0.25, 0.25, 0.3339], ["S", "2c", 0.25, 0.25, 0.8239], ["F", "2b", 0.75, 0.25, 0.5]], "relaxed_in": "r²SCAN", "starting_structure": "a calculated one from the Materials Project"}, "values": {"host_band_gap_eV": 2.52, "stable_charges": null, "transition_levels": [{"charges": "0/-1", "above_valence_band_eV": null, "below_conduction_band_eV": null}], "formation_energy_with_fermi_level_at_valence_band_top_eV": {"0": 2.31, "-1": 3.05}, "formation_energy_with_fermi_level_in_mid_gap_eV": 1.79, "growth_for_these_energies": {"favours_the_defect": "most", "chemical_potentials_from_elements_at_0_K_eV": {"S": -0.11, "F": -4.0}, "in_equilibrium_with": ["solid BaAg₂S₂ from our own calculations", "solid BaS₂ from the Materials Project"]}, "opposite_growth": {"chemical_potentials_from_elements_at_0_K_eV": {"S": -0.38, "F": -3.83}, "in_equilibrium_with": ["elemental Ag", "solid BaF₂ from the Materials Project"], "adds_to_formation_energy_eV": 0.43}, "unpaired_electrons": {"0": 1, "-1": 0}, "capture_of_a_carrier": {"charge_before": 0, "captures": "electron", "zero_phonon_line_eV": 1.79, "relaxation_energy_eV": 0.45, "mean_phonon_energy_meV": 25, "huang_rhys_factor": 17.7, "classical_barrier_to_nonradiative_capture_eV": 1.0, "emission_peak_if_radiative_eV": 1.34, "emission_width_at_300_K_eV": 0.37}}, "ground_state": {"method": "r²SCAN", "program": "our DFT code", "energy_above_hull_meV_per_atom": 0, "magnetic_order": "none"}, "notes_on_the_results": {"notes": ["Aligned by the mean electrostatic potential, HSE06's valence-band top lies 0.47 eV below r²SCAN's, and its conduction-band bottom 0.18 eV above r²SCAN's, whose gap is 1.87 eV with the supercell's settings. Unless it is said below, a deep level stays put while those edges move, so its depth changes by that edge's shift.", "The formation energies and levels are from single points in our DFT code with r²SCAN, at the same k-point, on the structures that VASP relaxed: the perfect cell's and the defect's at charges of +1, 0 and −1, and also as the trapped hole distorts it. The elements' energies are our DFT code's too, as the chemical potentials are. The structures, the spins, the orbitals that decide which states count and the relaxation that follows a capture are VASP's. So are r²SCAN's own gap and band edges above.", "At the level (0/−1) the hole is localised on a single S (one with 4 Ba neighbours). Its energy is taken from the orbital that it empties, in the distorted cell with that orbital filled, since r²SCAN would spread it out, and moves with the valence-band top from r²SCAN to HSE06. It isn't known whether the defect can turn positive, since no starting structure put a second hole into the first one's distortion.", "At a charge of −1, it has 4 Ba at 2.79 to 2.83 Å and 4 F at 3.12 to 3.16 Å, where F had 4 Ba at 2.63 Å and 4 F at 3.00 Å. At a charge of 0 the defect has the localised hole. 51% of its orbital is on one S, with 17% in all on two more S nearby. The first S's 4 bonds to Ba, of 2.79 to 2.83 Å, lengthen by between 0.03 and 0.07 Å.", "At a charge of 0 the defect can capture an electron from the conduction-band bottom, which frees 1.79 eV. The atoms then move, by 2.5 amu^½ Å in mass-weighted distance, and give 0.45 eV to phonons, so the emission peaks at 1.34 eV. Of that relaxation, 0.24 eV is the correction for the cell's size, mostly for the ions' polarisation beyond it. The motion and its forces are only those within the cell. By the forces that set off that motion, the phonons' mean energy is 25 meV, and so the Huang–Rhys factor is 18. That makes the band 0.25 eV wide at half its height in the cold, and 0.37 eV at 300 K. The two states' parabolas cross 1.00 eV up, which is the classical barrier to capture without light. Any error in HSE06's gap passes into these energies. Stiff modes rule the phonons' mean energy, so the Huang–Rhys factor is a lower bound. In our tests in GaN, this method's emission peaks were 0.15 to 0.9 eV too low.", "Only the nearest neighbours are listed, so longer bonds may be left out. HSE06 often makes so wide a gap too narrow, by a few tenths of an eV or, in the widest, by over 2 eV, so levels may lie further from one edge or both than is given, and one just inside the true gap may be missed. The edges' error also passes into the formation energies of charged states, and of those with a shallow or localised carrier.", "At a charge of +1 this S may be lower if it bonds to a chalcogen atom of the host's, which the search didn't try at that charge. So the values that this is likeliest to change aren't given, and the others are for the structures that were found."]}, "run_times": {"this_property": ["Our DFT code, r²SCAN single point (8 atoms, 64 k-points): 4 s on 4 vCPUs (Intel Xeon 6975P-C).", "Our DFT code, HSE06 single point (8 atoms, 64 k-points): 10 s on 16 vCPUs (AMD EPYC).", "Our DFT code, r²SCAN single point with band energies (8 atoms, 147 k-points, bands at 4 k-points): 12 s on 4 vCPUs (Intel Xeon Platinum 8259CL).", "Our DFT code, r²SCAN DFPT Γ-point phonons, permittivity and Born charges with their ground state (8 atoms, 100 k-points, further k-points of its own for the field's response): 27 s on 16 vCPUs (AMD EPYC).", "pydefect, finite-size charge corrections, 15 runs: 2 to 5 s each on 4 vCPUs, summing to 42 s.", "Our DFT code, r²SCAN single point, 5 runs (48 atoms, 1 k-point): from 12 s (charged cell) to 89 s (spin-polarised) on 4 vCPUs (Intel Xeon), summing to 4.0 min.", "Our DFT code, r²SCAN single point with band energies (8 atoms, 147 k-points, bands at 16 k-points): 12 s on 4 vCPUs (Intel Xeon).", "Its runs, timed or not, include those on the perfect crystal, and any on an element, but not those behind its hull of competing phases."]}}